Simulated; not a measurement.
{"formula": "GaCr(BO3)2", "space_group": "R-3", "property": "surface energy and band edges", "of": {"face": "(1 1 -2 0)", "termination": "O, with 2 O at 0.23 Å beneath it as cut"}, "method": {"name": "r²SCAN+U (U = 1 eV on Cr) on a slab, with HSE06 for the band edges that are marked so", "program": "dft", "known_error": "Magnets with a gap are untested, and on ten faces of other crystals ionisation energies were on average 0.8 eV too low in r²SCAN and 0.4 eV off in HSE06, and up to 1.7 and 1.1 too low. No slab in those tests had a U."}, "notes": ["The slab was started in the crystal's magnetic order, and no other was tried at the face.", "The band edges are the crystal's own, and leave out the face's states in the gap.", "The moments are sizes, for each element's outermost atoms, however deep those lie. Each is within a sphere whose radius is about 0.4 of its atom's shortest bond, so a change in that bond at the face changes the value by that alone.", "The cut breaks 5.3 B–O (1.38 Å), 5.3 Cr–O (2.01 Å) and 5.3 Ga–O (1.99 Å) bonds per nm², for the two new faces together.", "With a U, the d or f electrons at a face may have several states, and no other was sought.", "The slab is bare and stoichiometric. A learned potential (PET-OMat) chose its cut and starting positions, from which r²SCAN+U relaxed it, with its middle held. A reconstruction may have been missed.", "The remaining notes are on the crystal's structure and ground state.", "In our tests on oxides, the gap in r²SCAN with a U missed measured ones by 0.5 eV on average, and was about as often too wide as too narrow.", "r²SCAN+U can choose the wrong magnetic order, or give one to a crystal that really has none."], "values": {"surface_energy_J_per_m2": 1.52, "ionisation_energy_eV": 7.55, "electron_affinity_eV": 4.02, "ionisation_energy_hse06_eV": 8.51, "electron_affinity_hse06_eV": 3.45, "gap_at_face_eV": 2.33, "filled_surface_states_above_valence_top_eV": 0.26, "empty_surface_states_below_conduction_bottom_eV": 0.94, "tensile_surface_stress_averaged_over_directions_N_per_m": 1.5, "outer_atoms_move_out_from_slab_middle_A": {"O": -0.3}, "moment_within_spheres_of_topmost_atoms_μB": {"Cr": 2.34}, "their_moment_within_spheres_in_the_crystal_μB": {"Cr": 2.48}}, "structure": {"cell": {"a": 4.579, "c": 14.253}, "sites": [["Ga", "3a", 0, 0, 0], ["Cr", "3b", 0, 0, 0.5], ["B", "6c", 0, 0, 0.2505], ["O", "18f", 0.0011, 0.3011, 0.7495]], "relaxed_in": "r²SCAN+U (U = 1 eV on Cr)", "starting_structure": "a calculated one from the Alexandria database", "slab": {"atoms": 80, "thickness_A": 18.3, "surface_cell": {"a": 5.44, "b": 7.11, "gamma": 77.1}}}, "ground_state": {"method": "r²SCAN+U", "program": "dft", "energy_above_hull_meV_per_atom": 0, "magnetic_order": "ferromagnetic"}, "notes_on_the_results": {"notes": ["Relaxing forms new B–O bonds of 1.41 Å in place of severed ones."]}, "run_times": {"this_property": ["The learned potential PET-OMat, first guess at the structure, which DFT may not use (10 atoms): 9 s on 4 vCPUs (AMD EPYC).", "The learned potential PET-OMat, screening and relaxations of candidate slabs, 3 runs (at most 96 atoms): from 64 s (1 face) to 5.1 min (13 faces) on 16 vCPUs, summing to 7.5 min.", "r²SCAN+U relaxation in a fixed cell, 8 runs (spin-polarised, cell with vacuum): from 19 s (30 atoms, 12 k-points, 6 steps) to 55 s (80 atoms, 9 k-points, 6 steps) on 16 vCPUs (AMD EPYC), summing to 4.2 min.", "r²SCAN+U single point, 12 runs (spin-polarised, cell with vacuum): from 11 s (30 atoms, 9 k-points) to 67 s (80 atoms, 12 k-points) on 16 vCPUs, summing to 5.3 min.", "r²SCAN+U single point, 3 runs (10 atoms, spin-polarised): from 12 s (140 k-points) to 19 s (132 k-points) on 4 vCPUs (AMD EPYC), summing to 46 s.", "r²SCAN+U single point with band energies, 4 runs (spin-polarised, cell with vacuum): from 70 s to 1.7 min (both of those: 50 atoms, 20 k-points, bands at 38 k-points) on 16 vCPUs, summing to 5.6 min.", "r²SCAN+U single point with band energies, 2 runs (10 atoms, bands at 1 k-point, spin-polarised): 6 s (4×4×4 k-mesh) and 9 s (98 k-points) on 4 vCPUs (AMD EPYC).", "HSE06 single point with band energies (10 atoms, 4×4×4 k-mesh, bands at 3 k-points, spin-polarised): 17 s on 16 vCPUs (AMD EPYC).", "HSE06 single point, 4 runs (spin-polarised, cell with vacuum): from 75 s (30 atoms, 9 k-points) to 2.2 min (50 atoms, 6 k-points) on 16 vCPUs, summing to 6.5 min.", "Together these used 7.9 vCPU-hours.", "These runs were for 4 cuts of its faces together."]}}